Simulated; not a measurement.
{"material": "Pb(001) on MoN(10−11) (δ-MoN structure)", "family": "metal films on conducting carbides and nitrides", "design": {"metal": "Pb(001)", "substrate": "MoN(10-11)"}, "interface": "Pb(001) on MoN(10−11) (δ-MoN structure)", "metal_structure": "fcc", "model": "A clean film on a clean face, at 0 K. It is strained to a common cell with at least six of its atoms to a layer, and never to a smaller one or a multiple of that, even where the two lattices match, so it usually meets the face at many different sites. The work of adhesion is the work to part them, or twice the metal's surface energy if that is less. The contact angle follows from it by the Young–Dupré equation.", "method": "r²SCAN+rVV10 with PAW at 450 eV, in the DFT code. The learned potential PET-MAD searched for the face's reconstruction and the film's placing, and DFT relaxed the lowest that it found, with the ceramic's lower half held and the film's outer layers rigid. There is no dipole correction. Each material's crystal and surface energy, and an insulator's band edges, were calculated once beforehand, and aren't among this design's timed runs.", "check_against_measurements": {"summary": "The work of adhesion was compared with published wetting, mostly read at second hand (Samsonov 1980, Xiao 1996, Nicholas 1998, Frage 2002, and others). Nearly all is of liquid drops, whose works were divided by 0.78, the median ratio of the liquids' measured tensions to the calculated surface energies. Only six pairs on these crystals were scored, too few for a verdict. Changes between Ag, Cu, Co and Ni on TiN were 0.89 J/m² off, against 1.68 for predicting none. The one change of substrate was 2.7 J/m² off, against a single doubtful angle for Co on ZrN, so the least change is supported only for a change of metal. On TiN and TiC, Ag, Cu, Co and Sn came out 0.5 to 1.2 J/m² too high. Pairs that reacted in the laboratory or were disputed were left out, though some are allowed here, such as Co on TiC. The angle was not scored, and the height is unchecked. Those six are all on the rock salt structure. Two that were found later, Cu on Mo₂C and Ag on Ti₂SnC, were missed by 0.1 and 0.2 J/m². The second was calculated to wet fully, so its value is just twice silver's surface energy. The other structures are unchecked, as are films of Sb, Bi and compounds.", "properties": {"work of adhesion": {"bar": "missed, with an error in a change of 1.30 J/m² where at most 0.45 was allowed, on 4 independent changes where 8 were needed", "least_change_taken_as_resolved": "1.5 J/m²"}}}, "warnings": ["To fit the cell, the film is strained by over 7% in one direction, far more than a thick film would hold. The work to part is that strained film's, while the metal's surface energy, which sets the contact angle and caps the work of adhesion, is the unstrained one."], "caution": "Some of these results are doubtful; see the notes after them.", "work_of_adhesion_J_per_m2": 0.93, "work_to_part_J_per_m2": 1.62, "work_to_part_before_sides_relax_J_per_m2": 1.85, "work_to_part_by_PET_MAD_J_per_m2": 1.09, "given_back_as_sides_relax_J_per_m2": {"film": 0.18, "ceramic": 0.05}, "contact_angle_degrees": 0, "metal_surface_energy_J_per_m2": 0.47, "ceramic_surface_energy_mean_of_both_faces_J_per_m2": 2.66, "first_layer_above_highest_ceramic_atom_angstrom": 2.15, "first_layer_to_nearest_ceramic_atom": {"Pb–N": {"least_angstrom": 2.56, "mean_angstrom": 2.9, "film_atoms": 10, "film_atoms_near_the_least": 6, "near_means_within_angstrom": 0.35}, "Pb–Mo": {"least_angstrom": 2.84, "mean_angstrom": 3.01, "film_atoms": 10, "film_atoms_near_the_least": 9, "near_means_within_angstrom": 0.35}}, "in_the_top_angstrom_of_a_cell_of_the_bare_face": "4 N and 4 Mo", "area_angstrom2": 128.8, "film_principal_strains": [0.0872, -0.0346], "angle_as_laid_between_film_shortest_in_plane_bond_and_face_shortest_repeat_degrees": 41.1, "k_mesh": [3, 2, 1], "crystals": ["MoN is indexed in P63mc, with a = 5.723 Å, c = 5.630 Å, as DFT relaxed it. It started from the Crystallography Open Database's entry 1532798, which PET-MAD relaxed first."], "structure_relaxed_by_PET_MAD": {"cell_angstrom": [[-5.988, -5.347, 0.0], [12.109, -10.695, 0.0], [0.0, 0.0, 30.648]], "elements": ["N", "N", "N", "N", "N", "N", "Mo", "Mo", "Mo", "Mo", "Mo", "Mo", "Mo", "Mo", "Mo", "Mo", "Mo", "Mo", "N", "N", "N", "N", "N", "N", "N", "N", "N", "N", "N", "N", "Mo", "Mo", "Mo", "Mo", "Mo", "Mo", "Mo", "Mo", "Mo", "Mo", "Mo", "Mo", "N", "N", "N", "N", "N", "N", "N", "N", "N", "N", "N", "N", "Mo", "Mo", "Mo", "Mo", "Mo", "Mo", "Mo", "Mo", "Mo", "Mo", "Mo", "Mo", "N", "N", "N", "N", "N", "N", "N", "N", "N", "N", "N", "N", "Mo", "Mo", "Mo", "Mo", "Mo", "Mo", "Mo", "Mo", "Mo", "Mo", "Mo", "Mo", "N", "N", "N", "N", "N", "N", "N", "N", "N", "N", "N", "N", "Mo", "Mo", "Mo", "Mo", "Mo", "Mo", "Mo", "Mo", "Mo", "Mo", "Mo", "Mo", "N", "N", "N", "N", "N", "N", "N", "N", "N", "N", "N", "N", "Mo", "Mo", "Mo", "Mo", "Mo", "Mo", "Mo", "Mo", "Mo", "Mo", "Mo", "Mo", "N", "N", "N", "N", "N", "N", "Pb", "Pb", "Pb", "Pb", "Pb", "Pb", "Pb", "Pb", "Pb", "Pb", "Pb", "Pb", "Pb", "Pb", "Pb", "Pb", "Pb", "Pb", "Pb", "Pb", "Pb", "Pb", "Pb", "Pb", "Pb", "Pb", "Pb", "Pb", "Pb", "Pb", "Pb", "Pb", "Pb", "Pb", "Pb", "Pb", "Pb", "Pb", "Pb", "Pb"], "positions_angstrom": [[-0.95, -6.489, 5.5], [9.118, -11.837, 5.5], [7.078, -6.489, 5.5], [0.055, -9.169, 5.52], [-1.985, -3.822, 5.52], [8.084, -9.169, 5.52], [2.14, -8.374, 5.948], [0.099, -3.026, 5.948], [4.18, -13.721, 5.948], [-2.791, -5.67, 5.96], [7.278, -11.018, 5.96], [5.237, -5.67, 5.96], [-1.776, -8.326, 5.959], [8.292, -13.673, 5.959], [6.252, -8.326, 5.959], [1.103, -5.705, 5.964], [11.171, -11.053, 5.964], [3.143, -11.053, 5.964], [3.102, -4.945, 6.04], [-4.926, -4.945, 6.04], [5.143, -10.292, 6.04], [2.071, -2.271, 6.036], [6.151, -12.966, 6.036], [4.111, -7.618, 6.036], [2.083, -9.905, 7.403], [0.043, -4.558, 7.403], [10.111, -9.905, 7.403], [1.08, -7.266, 7.4], [-0.96, -1.918, 7.4], [3.12, -12.613, 7.4], [-0.992, -6.511, 7.582], [9.076, -11.859, 7.582], [7.036, -6.511, 7.582], [1.007, -1.127, 7.509], [5.087, -11.822, 7.509], [3.047, -6.474, 7.509], [2.039, -3.837, 7.502], [6.119, -14.532, 7.502], [4.079, -9.185, 7.502], [0.031, -9.17, 7.6], [-2.009, -3.823, 7.6], [8.06, -9.17, 7.6], [-1.926, -8.398, 8.037], [8.142, -13.745, 8.037], [6.102, -8.398, 8.037], [-2.943, -5.715, 8.037], [7.125, -11.062, 8.037], [5.085, -5.715, 8.037], [1.263, -2.587, 9.15], [5.343, -13.282, 9.15], [3.303, -7.934, 9.15], [2.187, -5.287, 9.165], [-5.841, -5.287, 9.165], [4.227, -10.634, 9.165], [4.249, -4.519, 9.644], [-3.779, -4.519, 9.644], [6.289, -9.866, 9.644], [1.296, -7.289, 9.602], [-0.744, -1.941, 9.602], [3.336, -12.636, 9.602], [2.232, -9.742, 9.602], [0.192, -4.395, 9.602], [10.261, -9.742, 9.602], [-2.718, -7.163, 9.653], [7.35, -12.51, 9.653], [5.31, -7.163, 9.653], [-0.696, -6.391, 9.768], [9.372, -11.739, 9.768], [1.344, -11.739, 9.768], [0.198, -9.113, 9.885], [-1.842, -3.766, 9.885], [8.227, -9.113, 9.885], [-3.868, -6.078, 11.138], [6.199, -11.426, 11.136], [4.16, -6.077, 11.141], [3.165, -3.384, 11.136], [7.245, -14.079, 11.127], [5.204, -8.733, 11.134], [1.11, -2.674, 11.31], [5.19, -13.37, 11.311], [3.152, -8.019, 11.313], [-0.848, -7.912, 11.298], [9.22, -13.261, 11.299], [7.179, -7.918, 11.301], [-1.833, -5.362, 11.306], [8.235, -10.709, 11.306], [0.206, -10.708, 11.306], [2.088, -5.291, 11.29], [6.171, -15.982, 11.29], [4.13, -10.636, 11.29], [2.166, -9.89, 11.787], [0.128, -4.547, 11.787], [10.196, -9.893, 11.786], [1.18, -7.204, 11.773], [-0.86, -1.859, 11.769], [3.22, -12.557, 11.766], [-0.617, -9.41, 12.916], [-2.655, -4.069, 12.905], [7.407, -9.42, 12.905], [-1.669, -6.769, 12.96], [8.395, -12.12, 12.958], [6.343, -6.78, 12.963], [0.351, -6.014, 13.471], [10.424, -11.357, 13.459], [2.378, -11.365, 13.442], [3.389, -3.342, 13.342], [7.462, -14.048, 13.328], [5.413, -8.704, 13.333], [-3.636, -5.934, 13.348], [6.424, -11.291, 13.343], [4.386, -5.931, 13.35], [1.365, -8.646, 13.463], [-0.677, -3.309, 13.455], [9.396, -8.656, 13.46], [1.326, -2.558, 13.534], [5.408, -13.262, 13.531], [3.363, -7.905, 13.545], [2.326, -5.239, 13.532], [-5.708, -5.234, 13.54], [4.35, -10.592, 13.54], [0.32, -7.53, 14.947], [-1.724, -2.181, 14.922], [8.333, -7.549, 14.911], [1.294, -10.226, 14.85], [-0.729, -4.87, 14.877], [9.345, -10.22, 14.855], [-0.806, -9.443, 15.034], [-2.854, -4.095, 15.042], [7.203, -9.475, 15.053], [3.297, -9.461, 15.018], [1.269, -4.09, 15.008], [5.366, -14.792, 15.042], [2.332, -6.784, 15.038], [0.278, -1.444, 15.026], [4.341, -12.126, 15.022], [-1.809, -6.864, 15.064], [8.252, -12.214, 15.052], [6.211, -6.88, 15.045], [-3.652, -5.978, 15.442], [6.404, -11.352, 15.434], [4.389, -5.986, 15.456], [3.283, -3.339, 15.434], [7.35, -14.04, 15.405], [5.289, -8.7, 15.431], [6.016, -19.402, 17.48], [6.706, -16.18, 17.604], [2.788, -18.857, 17.92], [8.976, -20.981, 17.5], [4.699, -22.956, 18.028], [12.198, -24.86, 17.866], [14.378, -22.123, 17.274], [8.469, -24.238, 17.625], [15.381, -26.275, 17.418], [11.362, -28.859, 17.639], [3.578, -20.966, 20.298], [4.875, -17.675, 20.201], [5.886, -14.451, 20.334], [6.996, -22.073, 20.194], [8.261, -18.768, 20.04], [9.788, -26.207, 20.172], [10.583, -22.927, 19.948], [12.17, -19.984, 19.593], [13.257, -27.274, 20.161], [14.654, -24.07, 20.123], [5.99, -19.806, 22.671], [7.175, -16.598, 22.671], [2.371, -18.737, 22.671], [9.61, -20.876, 22.671], [4.806, -23.015, 22.671], [12.045, -25.154, 22.671], [13.229, -21.945, 22.671], [8.425, -24.084, 22.671], [15.664, -26.223, 22.671], [10.86, -28.362, 22.671], [3.588, -20.876, 25.148], [4.773, -17.667, 25.148], [5.957, -14.459, 25.148], [7.208, -21.945, 25.148], [8.392, -18.737, 25.148], [9.643, -26.223, 25.148], [10.827, -23.015, 25.148], [12.012, -19.806, 25.148], [13.262, -27.293, 25.148], [14.446, -24.084, 25.148]]}, "structure_relaxed_by_DFT": {"cell_angstrom": [[-5.988, -5.347, 0.0], [12.109, -10.695, 0.0], [0.0, 0.0, 30.648]], "elements": ["N", "N", "N", "N", "N", "N", "Mo", "Mo", "Mo", "Mo", "Mo", "Mo", "Mo", "Mo", "Mo", "Mo", "Mo", "Mo", "N", "N", "N", "N", "N", "N", "N", "N", "N", "N", "N", "N", "Mo", "Mo", "Mo", "Mo", "Mo", "Mo", "Mo", "Mo", "Mo", "Mo", "Mo", "Mo", "N", "N", "N", "N", "N", "N", "N", "N", "N", "N", "N", "N", "Mo", "Mo", "Mo", "Mo", "Mo", "Mo", "Mo", "Mo", "Mo", "Mo", "Mo", "Mo", "N", "N", "N", "N", "N", "N", "N", "N", "N", "N", "N", "N", "Mo", "Mo", "Mo", "Mo", "Mo", "Mo", "Mo", "Mo", "Mo", "Mo", "Mo", "Mo", "N", "N", "N", "N", "N", "N", "N", "N", "N", "N", "N", "N", "Mo", "Mo", "Mo", "Mo", "Mo", "Mo", "Mo", "Mo", "Mo", "Mo", "Mo", "Mo", "N", "N", "N", "N", "N", "N", "N", "N", "N", "N", "N", "N", "Mo", "Mo", "Mo", "Mo", "Mo", "Mo", "Mo", "Mo", "Mo", "Mo", "Mo", "Mo", "N", "N", "N", "N", "N", "N", "Pb", "Pb", "Pb", "Pb", "Pb", "Pb", "Pb", "Pb", "Pb", "Pb", "Pb", "Pb", "Pb", "Pb", "Pb", "Pb", "Pb", "Pb", "Pb", "Pb", "Pb", "Pb", "Pb", "Pb", "Pb", "Pb", "Pb", "Pb", "Pb", "Pb", "Pb", "Pb", "Pb", "Pb", "Pb", "Pb", "Pb", "Pb", "Pb", "Pb"], "positions_angstrom": [[-0.95, -6.489, 5.5], [9.118, -11.837, 5.5], [7.078, -6.489, 5.5], [0.055, -9.169, 5.52], [-1.985, -3.822, 5.52], [8.084, -9.169, 5.52], [2.14, -8.374, 5.948], [0.099, -3.026, 5.948], [4.18, -13.721, 5.948], [-2.791, -5.67, 5.96], [7.278, -11.018, 5.96], [5.237, -5.67, 5.96], [-1.776, -8.326, 5.959], [8.292, -13.673, 5.959], [6.252, -8.326, 5.959], [1.103, -5.705, 5.964], [11.171, -11.053, 5.964], [3.143, -11.053, 5.964], [3.102, -4.945, 6.04], [-4.926, -4.945, 6.04], [5.143, -10.292, 6.04], [2.071, -2.271, 6.036], [6.151, -12.966, 6.036], [4.111, -7.618, 6.036], [2.083, -9.905, 7.403], [0.043, -4.558, 7.403], [10.111, -9.905, 7.403], [1.08, -7.266, 7.4], [-0.96, -1.918, 7.4], [3.12, -12.613, 7.4], [-0.992, -6.511, 7.582], [9.076, -11.859, 7.582], [7.036, -6.511, 7.582], [1.007, -1.127, 7.509], [5.087, -11.822, 7.509], [3.047, -6.474, 7.509], [2.039, -3.837, 7.502], [6.119, -14.532, 7.502], [4.079, -9.185, 7.502], [0.031, -9.17, 7.6], [-2.009, -3.823, 7.6], [8.06, -9.17, 7.6], [-1.926, -8.398, 8.037], [8.142, -13.745, 8.037], [6.102, -8.398, 8.037], [-2.943, -5.715, 8.037], [7.125, -11.062, 8.037], [5.085, -5.715, 8.037], [1.263, -2.587, 9.15], [5.343, -13.282, 9.15], [3.303, -7.934, 9.15], [2.187, -5.287, 9.165], [-5.841, -5.287, 9.165], [4.227, -10.634, 9.165], [4.249, -4.519, 9.644], [-3.779, -4.519, 9.644], [6.289, -9.866, 9.644], [1.296, -7.289, 9.602], [-0.744, -1.941, 9.602], [3.336, -12.636, 9.602], [2.232, -9.742, 9.602], [0.192, -4.395, 9.602], [10.261, -9.742, 9.602], [-2.718, -7.163, 9.653], [7.35, -12.51, 9.653], [5.31, -7.163, 9.653], [-0.696, -6.391, 9.768], [9.372, -11.739, 9.768], [1.344, -11.739, 9.768], [0.198, -9.113, 9.885], [-1.842, -3.766, 9.885], [8.227, -9.113, 9.885], [-3.873, -6.086, 11.13], [6.196, -11.434, 11.123], [4.157, -6.084, 11.132], [3.182, -3.375, 11.136], [7.259, -14.068, 11.124], [5.221, -8.721, 11.135], [1.153, -2.703, 11.316], [5.229, -13.399, 11.317], [3.195, -8.048, 11.318], [-0.849, -7.898, 11.312], [9.218, -13.249, 11.314], [7.177, -7.902, 11.316], [-1.837, -5.373, 11.308], [8.232, -10.72, 11.311], [0.207, -10.722, 11.312], [2.105, -5.256, 11.301], [6.189, -15.944, 11.301], [4.154, -10.599, 11.3], [2.173, -9.888, 11.772], [0.13, -4.547, 11.781], [10.196, -9.89, 11.782], [1.217, -7.202, 11.777], [-0.82, -1.852, 11.768], [3.26, -12.549, 11.766], [-0.614, -9.426, 12.871], [-2.658, -4.079, 12.872], [7.409, -9.429, 12.869], [-1.671, -6.763, 12.94], [8.391, -12.119, 12.942], [6.339, -6.778, 12.946], [0.391, -5.983, 13.458], [10.46, -11.329, 13.432], [2.405, -11.334, 13.403], [3.409, -3.352, 13.351], [7.482, -14.066, 13.339], [5.435, -8.725, 13.35], [-3.647, -5.923, 13.348], [6.414, -11.282, 13.342], [4.371, -5.924, 13.346], [1.421, -8.66, 13.438], [-0.635, -3.314, 13.432], [9.441, -8.66, 13.452], [1.361, -2.564, 13.543], [5.438, -13.26, 13.522], [3.398, -7.902, 13.546], [2.35, -5.227, 13.502], [-5.688, -5.221, 13.509], [4.368, -10.573, 13.527], [0.319, -7.542, 14.843], [-1.719, -2.186, 14.838], [8.328, -7.542, 14.826], [1.321, -10.228, 14.84], [-0.711, -4.865, 14.847], [9.354, -10.223, 14.828], [-0.766, -9.486, 14.977], [-2.824, -4.121, 15.019], [7.233, -9.508, 15.018], [3.302, -9.459, 15.046], [1.289, -4.089, 15.022], [5.397, -14.778, 15.061], [2.331, -6.793, 15.037], [0.28, -1.453, 15.009], [4.34, -12.126, 15.008], [-1.802, -6.817, 15.025], [8.269, -12.179, 15.012], [6.216, -6.823, 15.002], [-3.641, -5.98, 15.43], [6.409, -11.342, 15.415], [4.393, -5.976, 15.443], [3.37, -3.325, 15.429], [7.405, -14.027, 15.389], [5.362, -8.668, 15.426], [6.052, -19.348, 17.431], [6.806, -16.122, 17.498], [2.849, -18.879, 17.9], [9.044, -21.011, 17.405], [4.87, -22.877, 17.955], [12.189, -25.024, 17.864], [14.491, -22.119, 17.236], [8.369, -24.246, 17.597], [15.473, -26.298, 17.487], [11.465, -28.896, 17.561], [3.644, -20.972, 20.245], [5.015, -17.712, 20.085], [5.9, -14.498, 20.251], [7.079, -22.005, 20.164], [8.374, -18.747, 19.924], [9.815, -26.25, 20.12], [10.58, -22.97, 19.841], [12.124, -19.891, 19.696], [13.3, -27.3, 20.156], [14.716, -24.088, 19.994], [6.05, -19.832, 22.532], [7.234, -16.623, 22.532], [2.43, -18.762, 22.532], [9.669, -20.901, 22.532], [4.866, -23.04, 22.532], [12.104, -25.179, 22.532], [13.288, -21.971, 22.532], [8.485, -24.11, 22.532], [15.723, -26.249, 22.532], [10.92, -28.388, 22.532], [3.648, -20.901, 25.009], [4.832, -17.693, 25.009], [6.017, -14.484, 25.009], [7.267, -21.971, 25.009], [8.452, -18.762, 25.009], [9.702, -26.249, 25.009], [10.887, -23.04, 25.009], [12.071, -19.832, 25.009], [13.322, -27.318, 25.009], [14.506, -24.11, 25.009]]}, "work_of_adhesion_is_capped": "The calculated work to part is larger than the metal's own work of cohesion, so the work of adhesion is the latter. The work to part is the interface's, and a margin of under about 0.1 J/m² doesn't settle which would break first.", "notes_on_the_results": {"warnings": ["The first layer's atoms have moved sideways against one another by 0.6 Å in rms, so that layer has turned or rearranged under the rest of the film, and the results are for that structure. In PET-MAD this placing takes 1.09 J/m² to part, against a median of 1.09 for all 16."]}, "run_times": ["search of a film's placings with PET-MAD (184 atoms): 158 s on 16 vCPUs (AMD EPYC).", "r²SCAN+rVV10 relaxation of a slab, 5 runs (40 to 184 atoms): 70 to 1,503 s each on 16 vCPUs (AMD EPYC, Intel Xeon)."]}